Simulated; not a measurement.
{"formula": "CaLaPd5Ga2", "space_group": "P4/mmm", "property": "Bader charges", "method": {"name": "r²SCAN, with Bader's analysis of the density", "program": "our DFT code", "known_error": "In our tests on over 100 crystals, our DFT code's and VASP's mean charges of an element differed by 0.01 e in the median, and by about 0.3 e at most, in perchlorates, where our DFT code's match a calculation with all the electrons."}, "notes": ["Sites are numbered by element in the order of the structure's list, and are given only where an element's atoms differ by 0.05 e or more.", "A Bader charge is not an oxidation state: in a salt it's usually smaller, and in an alloy it also counts how the atoms share the space.", "Our own script averages the atoms' charges, and gives any maximum of the density on a bond between two like atoms of a non-metal or metalloid to those atoms.", "Electrons between the atoms, as in an electride, count as an atom's unless the density has a maximum there."], "values": {"mean_charges_e": {"Ca": 1.47, "La": 1.48, "Pd": -0.62, "Ga": 0.08}, "charges_of_unlike_sites_e": {"Pd1": -0.54, "Pd2": -0.64}, "mean_basin_volumes_Å3": {"Ca": 14.0, "La": 18.5, "Pd": 20.2, "Ga": 17.4}}, "structure": {"cell": {"a": 4.242, "c": 9.35}, "sites": [["Ca", "1a", 0, 0, 0], ["La", "1b", 0, 0, 0.5], ["Pd", "1d", 0.5, 0.5, 0.5], ["Pd", "4i", 0, 0.5, 0.273], ["Ga", "2h", 0.5, 0.5, 0.1364]], "relaxed_in": "r²SCAN", "starting_structure": "a calculated one from the Alexandria database"}, "ground_state": {"method": "r²SCAN", "program": "our DFT code", "energy_above_hull_meV_per_atom": 46, "magnetic_order": "none"}, "run_times": {"this_property": ["Our DFT code, r²SCAN single point with Bader charges (9 atoms, 576 k-points): 29 s on 4 vCPUs (AMD EPYC)."]}}